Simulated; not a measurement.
{"formula": "Ti3FeB7", "space_group": "Cmcm", "property": "Mössbauer parameters", "of": {"nucleus": "57Fe"}, "method": {"name": "r²SCAN", "program": "dft", "known_error": "In our tests its isomer shifts missed 37 measured ones by 0.07 mm/s on average, and its splittings were typically a quarter off, but far more in FeSi, FeP and FeSe and where d orbitals are nearly degenerate."}, "notes": ["The parameters are for atoms at rest. Velocities are for the γ ray of 14.41 keV. The splitting has the sign of eQVzz, for the excited level's tabulated quadrupole moment Q of +160 mb (Stone, IAEA, INDC(NDS)-0833, 2021).", "The isomer shift is against α-iron, at room temperature, from the density at the nucleus by a straight line that is fitted to the measured shifts of 37 sites.", "The remaining notes are on the crystal's structure and ground state.", "r²SCAN puts the magnetic metals Cr, Fe and Co too low in energy beside many of their compounds, so one that has been made can seem unstable, most of all where that element is among its competing phases."], "structure": {"cell": {"a": 3.088, "b": 14.058, "c": 8.671}, "sites": [["Ti", "4c", 0, 0.2477, 0.25], ["Ti", "8f", 0, 0.1068, 0.5515], ["Fe", "4c", 0, 0.0476, 0.25], ["B", "4c", 0, 0.4338, 0.25], ["B", "8f", 0, 0.2722, 0.5325], ["B", "8f", 0, 0.3678, 0.6513], ["B", "8f", 0, 0.486, 0.5943]], "relaxed_in": "r²SCAN", "starting_structure": "a calculated one from the Alexandria database"}, "values": {"sites": {"Fe": {"isomer_shift_mm_per_s": 0.08, "quadrupole_splitting_mm_per_s": -0.31, "Vzz_1e21_V_per_m2": -1.75, "asymmetry": 0.71, "Vzz_axis": "along c"}}}, "ground_state": {"method": "r²SCAN", "program": "dft", "energy_above_hull_meV_per_atom": 122, "magnetic_order": "none"}, "notes_on_the_results": {"notes": ["By Löwdin's projections, Fe's d orbitals hold 6.86 electrons, and dxy + dx²−y² − (dxz + dyz)/2 − dz² is −0.04, with z along the axis of Vzz. These counts move charge from anions to cations, so they compare only between sites with like neighbours, and to about 0.03 electron. A positive imbalance makes Vzz more positive, but uneven p orbitals, which aren't counted, often outweigh it."]}, "run_times": {"this_property": ["r²SCAN single point with electric field gradients, 2 runs (22 atoms): 11 s (1,000 k-points) and 25 s (540 k-points) on 16 vCPUs.", "r²SCAN single point (22 atoms, 540 k-points): 21 s on 16 vCPUs (Intel Xeon).", "Together these used 15 vCPU-minutes."]}}